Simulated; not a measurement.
{"formula": "Ag4TeO5", "space_group": "C2/c", "property": "infrared spectrum", "method": {"name": "r²SCAN, from the harmonic vibrations at Γ and the Born charges", "program": "dft", "known_error": "In our tests of r²SCAN on 200 measured infrared and Raman lines of 41 crystals, half of the frequencies were within 1.6% and nine in ten within 7%, soft ones worst, but no intensity was compared with a measurement."}, "notes": ["By symmetry, the optical modes are 28Ag + 29Bg, seen in Raman spectra alone; and 30Au + 30Bu, seen in infrared spectra alone.", "Only a few kinds of bond are examined in naming a mode's motion, so it may also stretch others.", "The lines are at their harmonic, transverse frequencies. Stability away from Γ wasn't calculated. Intensities are areas, averaged over directions and for a mole of the formula as it's written. A relative one has the largest as 100, and is null where symmetry forbids the line. Brackets give the direction of the field that is absorbed. Only the main shares of the kinetic energy are given.", "The values leave out spin–orbit coupling.", "The remaining notes are on the crystal's structure and ground state.", "r²SCAN puts Cu's and Ag's filled d levels too high, so such a compound's gap is typically 0.8 to 1.5 eV too narrow, and can close."], "caution": "Some of these results are doubtful; see the notes after them.", "values": {"infrared_active_lines": 60, "strongest_line_cm-1": null}, "structure": {"cell": {"a": 16.045, "b": 6.242, "c": 11.338, "beta": 105.26}, "sites": [["Ag", "4c", 0.25, 0.25, 0], ["Ag", "4e", 0, 0.0795, 0.25], ["Ag", "8f", 0.0625, 0.2319, 0.0284], ["Ag", "8f", 0.0914, 0.3669, 0.754], ["Ag", "8f", 0.2017, 0.1, 0.2306], ["Te", "8f", 0.1499, 0.2761, 0.4947], ["O", "8f", 0.0581, 0.4355, 0.3926], ["O", "8f", 0.0884, 0.1491, 0.6004], ["O", "8f", 0.124, 0.0316, 0.3888], ["O", "8f", 0.1813, 0.4819, 0.1028], ["O", "8f", 0.2392, 0.37, 0.4065]], "relaxed_in": "r²SCAN", "starting_structure": "a calculated one from the Materials Project"}, "ground_state": {"method": "r²SCAN", "program": "dft", "energy_above_hull_meV_per_atom": 10, "magnetic_order": "none"}, "notes_on_the_results": {"notes": ["In r²SCAN the least direct gap is only 0.25 eV, under our limit of 0.3 eV, below which the response to a field may not be converged. So the spectrum's numbers are only as calculated, and none but the number of lines counts as a value.", "The second strongest line, at 607 cm⁻¹, is 100% as strong as the strongest, so a small error could make them change places.", "The Born charges, as means over directions and each element's atoms, are 1.32 for Ag, 5.00 for Te and −2.05 for O. A line's dipole needn't follow from the mean Born charges, since their principal values run from 0.59 to 1.96 for Ag and from −2.95 to −1.61 for O.", "The remaining notes are on the crystal's structure and ground state.", "The ground state's band edges weren't searched for again with spin–orbit coupling, so its gap with that may be too wide."]}, "run_times": {"this_property": ["r²SCAN DFPT Γ-point phonons, permittivity and Born charges with their ground state (40 atoms, 72 k-points, further k-points of its own for the field's response): 25 min on 16 vCPUs (AMD EPYC).", "r²SCAN DFPT Γ-point phonons with their ground state (40 atoms, 288 k-points): 42 min on 16 vCPUs (AMD EPYC).", "Together these used 18 vCPU-hours."]}}